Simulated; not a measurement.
{"series": "Ions by the loss of F from AlHₙF, in the gas", "what_changes": "the number of H ligands, n", "about": "These values are gathered from the members' own records, and the series may have further members that aren't given here. A pair of members is compared in the methods that have both. The methods disagree on it if two put it in opposite orders, each by more than any stated margin, and it's otherwise too close to tell if one is within that margin. Signs are counted likewise. A percentage is null where the mean size is within the margin. Agreement between methods doesn't show that they're right.", "quantities": [{"quantity": "the threshold at 0 K of dissociative attachment, with the electron on what is lost, in eV", "methods_and_checks": ["A threshold is the least energy that an electron has to bring for the parts at rest, with no barrier or resonance calculated, and a negative one means that the step gives out energy. Single points in PySCF, in a triple-zeta basis with diffuse functions (quadruple zeta for CCSD(T)), on ωB97X-D3(BJ) structures, with a shared spin–orbit shift and, unless the value is vertical, zero-point energy. A member may never have been made. Each ion has the lowest form that any start reached. Other isomers weren't searched for, and may lie lower. Thresholds of attachment aren't checked against measurements."], "members": [{"member": "e⁻ + AlF → Al + F⁻", "ωB97M-V": 3.68, "PBE0-D3(BJ)": 3.48, "r²SCAN-D4": 3.54, "B2GP-PLYP-D3(BJ)": 3.54, "CCSD(T)": 3.61}, {"member": "e⁻ + AlHF → AlH + F⁻", "ωB97M-V": 1.78, "PBE0-D3(BJ)": 2.04, "r²SCAN-D4": 2.27, "B2GP-PLYP-D3(BJ)": 1.95, "CCSD(T)": 1.93}, {"member": "e⁻ + AlH2F → AlH2 + F⁻", "ωB97M-V": 3.49, "PBE0-D3(BJ)": 3.3, "r²SCAN-D4": 3.36, "B2GP-PLYP-D3(BJ)": 3.42, "CCSD(T)": 3.5}], "agreement": {"margin": 0.05, "all methods": {"on_each_member's_sign": {"agree": 3, "disagree": 0}, "on_each_pair's_order": {"agree": 3, "disagree": 0}}, "PBE0-D3(BJ) against ωB97M-V": {"on_each_member's_sign": {"agree": 3, "disagree": 0}, "on_each_pair's_order": {"agree": 3, "disagree": 0}, "mean_difference": -0.0433, "mean_absolute_difference_as_percent_of_the_mean_size": 7.3, "mean_absolute_difference_in_changes_between_members_as_percent_of_their_mean_size": 24.2}, "r²SCAN-D4 against ωB97M-V": {"on_each_member's_sign": {"agree": 3, "disagree": 0}, "on_each_pair's_order": {"agree": 3, "disagree": 0}, "mean_difference": 0.0733, "mean_absolute_difference_as_percent_of_the_mean_size": 8.5, "mean_absolute_difference_in_changes_between_members_as_percent_of_their_mean_size": 33.2}, "B2GP-PLYP-D3(BJ) against ωB97M-V": {"on_each_member's_sign": {"agree": 3, "disagree": 0}, "on_each_pair's_order": {"agree": 3, "disagree": 0}, "mean_difference": -0.0133, "mean_absolute_difference_as_percent_of_the_mean_size": 4.2, "mean_absolute_difference_in_changes_between_members_as_percent_of_their_mean_size": 16.3}, "CCSD(T) against ωB97M-V": {"on_each_member's_sign": {"agree": 3, "disagree": 0}, "on_each_pair's_order": {"agree": 3, "disagree": 0}, "mean_difference": 0.03, "mean_absolute_difference_as_percent_of_the_mean_size": 2.6, "mean_absolute_difference_in_changes_between_members_as_percent_of_their_mean_size": 11.6}}}, {"quantity": "the threshold at 0 K of dissociative ionisation, in eV", "methods_and_checks": ["A threshold is the least energy that an electron has to bring for the parts at rest, with no barrier or resonance calculated, and a negative one means that the step gives out energy. Single points in PySCF, in a triple-zeta basis with diffuse functions (quadruple zeta for CCSD(T)), on ωB97X-D3(BJ) structures, with a shared spin–orbit shift and, unless the value is vertical, zero-point energy. A member may never have been made. Each ion has the lowest form that any start reached. Other isomers weren't searched for, and may lie lower. The check that follows covers only the members that are marked as within it. On 16 measured thresholds of dissociative ionisation (of halomethanes, three hydrides and three carbonyls), ωB97M-V is off by a mean of 0.25 eV (2.1%), which passes the limit of 3% that was set beforehand, as do its trends."], "members": [{"member": "e⁻ + AlF → Al⁺ + F + 2 e⁻", "ωB97M-V": 12.67, "PBE0-D3(BJ)": 12.79, "r²SCAN-D4": 12.98, "B2GP-PLYP-D3(BJ)": 12.77, "CCSD(T)": 12.92}, {"member": "e⁻ + AlHF → AlH⁺ + F + 2 e⁻", "ωB97M-V": 13.32, "PBE0-D3(BJ)": 13.39, "r²SCAN-D4": 13.57, "B2GP-PLYP-D3(BJ)": 13.41, "CCSD(T)": 13.56}, {"member": "e⁻ + AlH2F → AlH2⁺ + F + 2 e⁻", "ωB97M-V": 13.79, "PBE0-D3(BJ)": 13.74, "r²SCAN-D4": 13.93, "B2GP-PLYP-D3(BJ)": 13.83, "CCSD(T)": 13.94}], "agreement": {"margin": 0.05, "all methods": {"on_each_member's_sign": {"agree": 3, "disagree": 0}, "on_each_pair's_order": {"agree": 3, "disagree": 0}}, "PBE0-D3(BJ) against ωB97M-V": {"on_each_member's_sign": {"agree": 3, "disagree": 0}, "on_each_pair's_order": {"agree": 3, "disagree": 0}, "mean_difference": 0.0467, "mean_absolute_difference_as_percent_of_the_mean_size": 0.6, "mean_absolute_difference_in_changes_between_members_as_percent_of_their_mean_size": 15.2}, "r²SCAN-D4 against ωB97M-V": {"on_each_member's_sign": {"agree": 3, "disagree": 0}, "on_each_pair's_order": {"agree": 3, "disagree": 0}, "mean_difference": 0.233, "mean_absolute_difference_as_percent_of_the_mean_size": 1.8, "mean_absolute_difference_in_changes_between_members_as_percent_of_their_mean_size": 15.2}, "B2GP-PLYP-D3(BJ) against ωB97M-V": {"on_each_member's_sign": {"agree": 3, "disagree": 0}, "on_each_pair's_order": {"agree": 3, "disagree": 0}, "mean_difference": 0.0767, "mean_absolute_difference_as_percent_of_the_mean_size": 0.6, "mean_absolute_difference_in_changes_between_members_as_percent_of_their_mean_size": 5.4}, "CCSD(T) against ωB97M-V": {"on_each_member's_sign": {"agree": 3, "disagree": 0}, "on_each_pair's_order": {"agree": 3, "disagree": 0}, "mean_difference": 0.213, "mean_absolute_difference_as_percent_of_the_mean_size": 1.6, "mean_absolute_difference_in_changes_between_members_as_percent_of_their_mean_size": 8.9}}}, {"quantity": "the threshold at 0 K of dissociative attachment, with the electron on what remains, in eV", "methods_and_checks": ["A threshold is the least energy that an electron has to bring for the parts at rest, with no barrier or resonance calculated, and a negative one means that the step gives out energy. Single points in PySCF, in a triple-zeta basis with diffuse functions (quadruple zeta for CCSD(T)), on ωB97X-D3(BJ) structures, with a shared spin–orbit shift and, unless the value is vertical, zero-point energy. A member may never have been made. Each ion has the lowest form that any start reached. Other isomers weren't searched for, and may lie lower. Thresholds of attachment aren't checked against measurements."], "members": [{"member": "e⁻ + AlF → Al⁻ + F", "ωB97M-V": 6.69, "PBE0-D3(BJ)": 6.2, "r²SCAN-D4": 6.24, "B2GP-PLYP-D3(BJ)": 6.59, "CCSD(T)": 6.52}, {"member": "e⁻ + AlHF → AlH⁻ + F", "ωB97M-V": 5.06, "PBE0-D3(BJ)": 4.93, "r²SCAN-D4": 5.13, "B2GP-PLYP-D3(BJ)": 5.19, "CCSD(T)": 5.07}, {"member": "e⁻ + AlH2F → AlH2⁻ + F", "ωB97M-V": 5.72, "PBE0-D3(BJ)": 5.53, "r²SCAN-D4": 5.72, "B2GP-PLYP-D3(BJ)": 5.84, "CCSD(T)": 5.73}], "agreement": {"margin": 0.05, "all methods": {"on_each_member's_sign": {"agree": 3, "disagree": 0}, "on_each_pair's_order": {"agree": 3, "disagree": 0}}, "PBE0-D3(BJ) against ωB97M-V": {"on_each_member's_sign": {"agree": 3, "disagree": 0}, "on_each_pair's_order": {"agree": 3, "disagree": 0}, "mean_difference": -0.27, "mean_absolute_difference_as_percent_of_the_mean_size": 4.6, "mean_absolute_difference_in_changes_between_members_as_percent_of_their_mean_size": 22.1}, "r²SCAN-D4 against ωB97M-V": {"on_each_member's_sign": {"agree": 3, "disagree": 0}, "on_each_pair's_order": {"agree": 3, "disagree": 0}, "mean_difference": -0.127, "mean_absolute_difference_as_percent_of_the_mean_size": 3.0, "mean_absolute_difference_in_changes_between_members_as_percent_of_their_mean_size": 31.9}, "B2GP-PLYP-D3(BJ) against ωB97M-V": {"on_each_member's_sign": {"agree": 3, "disagree": 0}, "on_each_pair's_order": {"agree": 3, "disagree": 0}, "mean_difference": 0.05, "mean_absolute_difference_as_percent_of_the_mean_size": 2.0, "mean_absolute_difference_in_changes_between_members_as_percent_of_their_mean_size": 14.1}, "CCSD(T) against ωB97M-V": {"on_each_member's_sign": {"agree": 3, "disagree": 0}, "on_each_pair's_order": {"agree": 3, "disagree": 0}, "mean_difference": -0.05, "mean_absolute_difference_as_percent_of_the_mean_size": 1.1, "mean_absolute_difference_in_changes_between_members_as_percent_of_their_mean_size": 11.0}}}]}